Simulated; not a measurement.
{"formula": "Sc3S4", "space_group": "Cmmm", "property": "relaxed structure and formation energy", "method": {"name": "r²SCAN", "program": "dft", "known_error": "On compounds other than oxides and halides in our tests, it missed measured formation enthalpies by 0.06 eV per atom and volumes by 1.6% on average. Its competing phases and elements may have used one too. Put on one zero, their energies agreed within 0.13 meV per atom in nine of ten, but about one magnetic run in fifty ended in another state."}, "notes": ["A learned potential took the relaxation's first steps, and DFT finished it. No distortion of lower symmetry was looked for, except any that an order of spins or orbitals brings, so the crystal may be unstable against one.", "The hull is built from a list of measured and predicted phases of these elements, in the same method. Most of those were relaxed by a learned potential and then loosely by DFT, which in a few left the potential's cell as it was.", "In our tests the cohesive energies of 22 transition metals missed by 0.4 eV per atom on average, and a compound carries its elements' errors in proportion.", "The states at the Fermi level are averaged over about 0.1 eV.", "A label such as Sc1 counts that element's sites, in the structure's order.", "The formation energy is relative to hcp Sc (ferromagnetic in r²SCAN, unlike the real metal; the moments lower it by about 40 meV per atom) and orthorhombic S₈."], "structure": {"cell": {"a": 7.402, "b": 10.25, "c": 3.679}, "sites": [["Sc", "2a", 0, 0, 0], ["Sc", "4f", 0.25, 0.25, 0.5], ["S", "4h", 0.2425, 0, 0.5], ["S", "4i", 0, 0.2527, 0]], "relaxed_in": "r²SCAN", "before_relaxation": {"source": "a calculated one from the Alexandria database", "space_group": "Cmmm", "cell": {"a": 7.421, "b": 10.241, "c": 3.685}, "sites": [["Sc", "2a", 0, 0, 0], ["Sc", "4f", 0.25, 0.25, 0.5], ["S", "4h", 0.2431, 0, 0.5], ["S", "4i", 0, 0.2541, 0]]}}, "values": {"formation_energy_eV_per_atom": -2.211, "energy_above_hull_meV_per_atom": 6, "cohesive_energy_eV_per_atom": 5.63, "band_gap_eV": 0.0, "states_at_fermi_level_per_eV_per_atom": 0.26, "unenhanced_sommerfeld_coefficient_mJ_per_K2_per_mol_of_atoms": 0.61, "density_g_per_cm3": 3.13, "volume_Å3_per_atom": 19.94, "magnetic_order": "none", "dimensions_of_bonding": 3, "is_polar": false, "nearest_neighbours_Å": {"Sc–S": 2.56}, "neighbours": {"Sc1": "6 S (4 at 2.57 and 2 at 2.59 Å) [ScS₆ octahedron]", "Sc2": "6 S (2 at 2.56 and 4 at 2.61 Å) [ScS₆ octahedron]", "S1": "4 Sc (2 at 2.56 and 2 at 2.57 Å)", "S2": "5 Sc (1 at 2.59 and 4 at 2.61 Å)"}, "shortest_distances_of_other_pairs_Å": {"Sc–Sc": 3.66}, "lowest_mixture_of_other_formulas": [{"formula": "Sc5S6", "space_group": "C2/m", "share_of_atoms": 0.524, "formation_energy_eV_per_atom": -2.213, "structure_is_from": "Alexandria"}, {"formula": "Sc2S3", "space_group": "Fddd", "share_of_atoms": 0.476, "formation_energy_eV_per_atom": -2.197, "structure_is_from": "the Materials Project"}], "energy_above_that_mixture_meV_per_atom": -6}, "notes_on_the_results": {"notes": ["The crystal lies 6 meV per atom above another structure of this formula, one built by analogy with a form of Sc₃Se₂S₂, in space group C2/m. That structure has a formation energy of −2.217 eV per atom and 20.2 Å³ per atom, and is listed with 7 atoms in its primitive cell. On its own mesh of k-points, that structure's gap is zero in r²SCAN.", "The relaxed crystal is itself among the listed phases, one from Alexandria.", "No lower state came from starting with parallel spins. The first, coarse run had moments, which died in the relaxation."]}, "run_times": {"relaxation_and_ground_state": ["The learned potential PET-MAD, first guess at the structure, which DFT may not use (7 atoms): 15 s on 4 vCPUs (AMD EPYC).", "r²SCAN single point, 5 runs (7 atoms): from 6 s (240 k-points, light settings) to 12 s (660 k-points) on 4 vCPUs (AMD EPYC), summing to 47 s.", "r²SCAN relaxation, 2 runs (7 atoms, 250 k-points, spin-polarised, 5 steps): 8 to 10 s each on 16 vCPUs (AMD EPYC).", "r²SCAN single point with band energies (7 atoms, 336 k-points, bands at 272 k-points): 9 s on 16 vCPUs (AMD EPYC).", "Together these used 11 vCPU-minutes."]}}